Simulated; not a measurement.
{"formula": "K2PO2N", "space_group": "Cmcm", "property": "lattice thermal conductivity", "of": {"temperature_K": 300}, "method": {"name": "harmonic phonons by finite displacements in r²SCAN", "program": "Our DFT code for the forces and phonopy 4.13 for the interpolation, with our own scripts for the force constants and sums", "known_error": "In our tests of r²SCAN, 11 of 136 crystals with a measured structure had an imaginary mode, and in 7 crystals whose lowest mode was at 20i to 73i cm⁻¹, VASP's lay within 9 cm⁻¹ of it."}, "notes": ["Wavevectors q are in the reciprocal axes of the conventional cell.", "The remaining notes are on the crystal's structure and ground state.", "The gap in r²SCAN is typically 20 to 30% too narrow, by our tests."], "caution": "Some of these results are doubtful; see the notes after them.", "structure": {"cell": {"a": 11.223, "b": 6.374, "c": 5.343}, "sites": [["K", "8g", 0.1515, 0.303, 0.25], ["P", "4c", 0, 0.8582, 0.25], ["O", "8g", 0.1129, 0.7168, 0.25], ["N", "4a", 0, 0, 0]], "relaxed_in": "r²SCAN", "starting_structure": "a calculated one from the Alexandria database"}, "values": {"conductivity_W_per_m_K": null}, "ground_state": {"method": "r²SCAN", "program": "our DFT code", "energy_above_hull_meV_per_atom": 19, "magnetic_order": "none"}, "notes_on_the_results": {"notes": ["No conductivity was calculated, since the Boltzmann equation needs every phonon to be real.", "There are imaginary modes at 3 of the 6 wavevectors that were calculated. The lowest calculated mode is 91i cm⁻¹ at q = (1/2, 1/2, 0). It has 44% of its kinetic energy on O, 27% on N and 25% on K. N moves furthest. So the crystal would distort at 0 K, unless zero-point motion prevents it. Heat can make such a structure stable, which harmonic phonons can't show."]}, "run_times": {"this_property": ["Our DFT code, r²SCAN single point, 55 runs: from 14 s (12 atoms, 64 k-points) to 44 s (24 atoms, 32 k-points) on 4 vCPUs (Intel Xeon), summing to 29 min.", "Our DFT code, r²SCAN DFPT permittivity and Born charges with their ground state (12 atoms, 48 k-points, further k-points of its own for the field's response): 14 s on 16 vCPUs (Intel Xeon).", "phonopy, phonon spectrum and thermal properties from given force constants (12 atoms): 4 s on 4 vCPUs (AMD EPYC).", "phonopy, phonon density of states from given force constants (12 atoms): 2 s on 4 vCPUs (AMD EPYC).", "Together these used 2.0 vCPU-hours."]}}